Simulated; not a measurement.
{"formula": "CoSb3", "space_group": "Im-3", "property": "the elastic constants, and the bulk, shear and Young's moduli", "method": {"name": "small strains, starting from the crystal as relaxed in rVV10", "program": "VASP 6.6.1", "run_in": "rVV10", "as_run": ["VASP strained the relaxed crystal, in rVV10."], "in_general": "The cell is strained slightly along each independent direction, its atoms are relaxed, and the elastic constants are read from the stresses, in the ground state's own method and magnetic order. The moduli are Hill's means for a dense polycrystal at 0 K. They say how a perfect crystal gives at first, and nothing of when it yields or breaks. Our DFT code, VASP or ABINIT gives the forces and stresses, and our own scripts fit the constants to them. Outside our DFT code they also relax the atoms, and they correct VASP's stress for its cutoff."}, "notes": ["VASP strained the relaxed crystal, in rVV10."], "values": {"bulk_modulus_in_GPa": 78, "shear_modulus_in_GPa": 53, "Young's_modulus_in_GPa": 130}, "structure": {"cell": {"a": 9.221}, "sites": [["Co", "8c", 0.25, 0.25, 0.25], ["Sb", "24g", 0, 0.1586, 0.3333]], "relaxed_in": "rVV10", "starting_structure": "a measured one from the Crystallography Open Database"}, "notes_on_the_results": {"notes": ["Elastic constants in GPa (atoms relaxed under strains of about 2%): C₁₁ = 167, C₁₂ = 34.1, C₄₄ = 45.7.", "A polycrystal, by Hill's mean: bulk modulus 78.4 GPa, shear modulus 53.1 GPa, Young's modulus 130 GPa, Poisson's ratio 0.22."]}, "run_times": {"this_calculation": ["The learned potential PET-OMat, finite-difference Hessian to precondition DFT's relaxation, 2 runs (16 atoms): 9 to 12 s each on 4 vCPUs (Intel Xeon).", "VASP, rVV10 relaxation in a fixed cell for the elastic constants, 2 runs (16 atoms, 8×8×8 k-mesh): 54 min (4 steps) and 72 min (3 steps) on 32 vCPUs (AMD EPYC).", "Together these used 67 vCPU-hours."]}}